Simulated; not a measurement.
{"formula": "Pt8GaSi2", "space_group": "C2/m", "property": "plasma frequency and Fermi velocity", "method": {"name": "r²SCAN", "program": "The DFT code and BoltzTraP2 26.3.1", "known_error": "In our tests on 28 metals, its plasma frequencies missed the measured ones by 13% in the median and were mostly too high, most of all in the magnets Fe and FeSn, at 1.7 and 2.6 times the measured."}, "notes": ["BoltzTraP2 interpolated the bands from 16501 irreducible k-points. The sums over the Fermi surface are at 300 K, without spin–orbit coupling. The plasma frequency is Drude's, unscreened. All electrons are taken to have one mean free path λ, which isn't calculated. Correlations that make electrons heavier are left out."], "structure": {"cell": {"a": 12.913, "b": 4.037, "c": 6.918, "beta": 98.99}, "sites": [["Pt", "4i", 0.0594, 0, 0.6734], ["Pt", "4i", 0.1928, 0, 0.0683], ["Pt", "4i", 0.3165, 0, 0.4378], ["Pt", "4i", 0.437, 0, 0.7966], ["Ga", "2a", 0, 0, 0], ["Si", "4i", 0.2469, 0, 0.7429]], "relaxed_in": "r²SCAN", "starting_structure": "a calculated one from the Alexandria database"}, "values": {"plasma_frequency_eV": 6.38, "rms_fermi_velocity_1e5_m_per_s": 8.15, "resistivity_times_mean_free_path_1e-16_ohm_m2": 10.4, "lowest_plasma_frequency_eV": 6.19, "highest_plasma_frequency_eV": 6.58, "resistivity_times_mean_free_path_along_best_axis_1e-16_ohm_m2": 10.0, "resistivity_times_mean_free_path_along_worst_axis_1e-16_ohm_m2": 10.8}, "ground_state": {"method": "r²SCAN", "program": "dft", "energy_above_hull_meV_per_atom": 77, "magnetic_order": "none"}, "notes_on_the_results": {"notes": ["The plasma frequency is 6.58 eV at 4° from the normal to the bc plane, 6.37 along b and 6.19 at 4° from c, with a root mean square of 6.38. On their own k-mesh, these sums have 0.38 states per eV and atom at the Fermi level.", "The resistivity times λ is 10.0 × 10⁻¹⁶ Ω m² at 2° from the normal to the bc plane, 10.3 along b and 10.8 at 2° from c, with a harmonic mean of 10.4."]}, "run_times": {"this_property": ["r²SCAN single point with band energies, 34 runs (11 atoms, 270 k-points): from 9 s (bands at 121 k-points) to 69 s (bands at 1,031 k-points) on 16 vCPUs, summing to 22 min.", "BoltzTraP2, band interpolation and Boltzmann transport, 4 runs (11 atoms, 6 bands): from 12 s (121 irreducible k-points) to 46 s (2,471 irreducible k-points) on 4 vCPUs (Intel Xeon), summing to 87 s.", "BoltzTraP2, band interpolation and Boltzmann transport, 2 runs (11 atoms, 6 bands): 2.4 min (7,082 irreducible k-points) and 17 min (16,501 irreducible k-points) on 32 vCPUs.", "Together these used 16 vCPU-hours."]}}